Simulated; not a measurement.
{"formula": "BaCaLaBiO6", "space_group": "P-1", "property": "band gap", "method": {"name": "HSE06, without phonons or spin–orbit coupling, but for the values that name the coupling", "program": "dft", "known_error": "In our tests on 150 semiconductors to which it gave 1 to 4 eV, HSE06 missed the measured gap by 0.3 eV on average, and was up to about 1 eV too narrow in ionic ones."}, "notes": ["The change that spin–orbit coupling makes to the gap is from HSE06 made self-consistent with it.", "Coordinates of k are in the reciprocal axes of the conventional cell."], "values": {"band_gap_eV": 3.43, "gap_type": "indirect", "valence_top_at": "zone-boundary point k = (0, 0.5, −0.5)", "conduction_bottom_at": "zone-boundary point k = (0.5, −0.5, 0)", "least_direct_gap_eV": 3.81, "least_direct_gap_at": "zone-boundary point k = (0.5, −0.5, 0)", "band_gap_with_spin_orbit_eV": 3.43, "least_direct_gap_with_spin_orbit_eV": 3.85}, "structure": {"cell": {"a": 6.027, "b": 6.125, "c": 8.689, "alpha": 90.04, "beta": 90.36, "gamma": 90.19}, "sites": [["Ba", "2i", 0.0078, 0.5381, 0.7506], ["Ca", "2i", 0.4973, 0.0349, 0.7518], ["La", "1a", 0, 0, 0], ["La", "1h", 0.5, 0.5, 0.5], ["Bi", "1b", 0, 0, 0.5], ["Bi", "1e", 0.5, 0.5, 0], ["O", "2i", 0.116, 0.0067, 0.2673], ["O", "2i", 0.1803, 0.2868, 0.537], ["O", "2i", 0.2084, 0.3183, 0.9747], ["O", "2i", 0.2884, 0.8224, 0.5674], ["O", "2i", 0.3302, 0.7935, 0.9354], ["O", "2i", 0.4331, 0.5757, 0.2336]], "relaxed_in": "r²SCAN", "starting_structure": "a calculated one from the Materials Project"}, "ground_state": {"method": "r²SCAN", "program": "dft", "energy_above_hull_meV_per_atom": 62, "band_gap_eV": 2.48, "band_gap_with_spin_orbit_eV": 2.49, "magnetic_order": "none"}, "notes_on_the_results": {"notes": ["The remaining notes are on the crystal's structure and ground state.", "Another structure of this formula, one from the Materials Project in space group P4_2/nnm, lies 45 meV per atom below the crystal."]}, "run_times": {"this_property": ["HSE06 single point with band energies, 2 runs (20 atoms): 16 s (12 k-points, bands at 2 k-points) and 26 s (32 k-points, bands at 1 k-point) on 16 vCPUs (AMD EPYC).", "HSE06+SOC single point with band energies (20 atoms, 12 k-points, bands at 2 k-points): 74 s on 32 vCPUs (AMD EPYC).", "Together these used 51 vCPU-minutes."]}}